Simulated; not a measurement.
{"formula": "NaInO2", "space_group": "R-3m", "property": "surface energy and band edges", "of": {"face": "(0 0 0 1)", "termination": "half a plane of Na, with O at 1.55 Å beneath it as cut"}, "method": {"name": "r²SCAN on a slab, with HSE06 for the band edges that are marked so", "program": "dft", "known_error": "In our tests on ten faces, ionisation energies were on average 0.4 eV off in HSE06 and 0.8 in r²SCAN, and up to 1.1 and 1.7 too low (MgO), and seven faces' affinities 0.3 and 0.4 eV off on average, and up to 0.9 and 1.2; the surface energy is untested."}, "notes": ["The band edges are the crystal's own, and leave out the face's states in the gap.", "The cut leaves half of one plane on each side, and a face that ends in a whole plane can have very different values.", "The cut breaks 33.0 Na–O (2.43 Å) bonds per nm², for the two new faces together.", "The slab is bare and stoichiometric. A learned potential (PET-OMat) chose its cut and starting positions, from which r²SCAN relaxed it, with its middle held. A reconstruction may have been missed.", "The remaining notes are on the crystal's structure and ground state.", "The gap in r²SCAN is typically 20 to 30% too narrow, by our tests."], "caution": "The crystal's structure or ground state is in some doubt; see the notes after the results.", "structure": {"cell": {"a": 3.241, "c": 16.317}, "sites": [["Na", "3a", 0, 0, 0], ["In", "3b", 0, 0, 0.5], ["O", "6c", 0, 0, 0.2381]], "relaxed_in": "r²SCAN", "starting_structure": "a calculated one from the Materials Project", "slab": {"atoms": 32, "thickness_A": 21.8, "surface_cell": {"a": 3.24, "b": 5.61, "gamma": 90.0}}}, "values": {"surface_energy_J_per_m2": 1.09, "ionisation_energy_eV": 2.62, "electron_affinity_eV": -0.07, "ionisation_energy_hse06_eV": 3.24, "electron_affinity_hse06_eV": -0.35, "filled_surface_states_above_valence_top_eV": 0.13, "tensile_surface_stress_averaged_over_directions_N_per_m": -0.9, "outer_atoms_move_out_from_slab_middle_A": {"Na": -0.33}}, "ground_state": {"method": "r²SCAN", "program": "dft", "energy_above_hull_meV_per_atom": 0, "magnetic_order": "none"}, "notes_on_the_results": {"notes": ["The slab's lowest empty level lies 0.7 eV below the crystal's conduction band. It isn't counted as a state of the face, since it is bound by under 0.7 eV, if at all, and so probably spreads into the vacuum.", "The remaining notes are on the crystal's structure and ground state.", "Learned potentials relaxed some other structures of this formula and put them higher, and DFT didn't calculate them, so one may still be lower."]}, "run_times": {"this_property": ["The learned potential PET-OMat, first guess at the structure, which DFT may not use (4 atoms): 8 s on 4 vCPUs (Intel Xeon).", "The learned potential PET-OMat, screening and relaxations of candidate slabs, 3 runs (at most 128 atoms): from 27 s (1 face) to 1.7 min (13 faces) on 16 vCPUs, summing to 2.9 min.", "r²SCAN relaxation in a fixed cell (28 atoms, 15 k-points, cell with vacuum, 4 steps): 21 s on 4 vCPUs (Intel Xeon 6975P-C).", "r²SCAN single point (28 atoms, 28 k-points, cell with vacuum): 5 s on 16 vCPUs (AMD EPYC).", "r²SCAN single point (4 atoms, 308 k-points): 5 s on 4 vCPUs (AMD EPYC 9R45).", "r²SCAN relaxation in a fixed cell, 5 runs (cell with vacuum): from 8 s (24 atoms, 15 k-points, 5 steps) to 22 s (64 atoms, 9 k-points, 4 steps) on 16 vCPUs (AMD EPYC), summing to 71 s.", "r²SCAN single point, 5 runs (cell with vacuum): from 11 s (32 atoms, 28 k-points) to 30 s (48 atoms, 16 k-points) on 16 vCPUs (AMD EPYC), summing to 91 s.", "r²SCAN single point, 5 runs: from 9 s (8 atoms, 140 k-points) to 23 s (24 atoms, 28 k-points, cell with vacuum) on 4 vCPUs (AMD EPYC), summing to 66 s.", "r²SCAN single point with band energies, 3 runs (cell with vacuum): from 20 s (32 atoms, 28 k-points, bands at 37 k-points) to 66 s (64 atoms, 16 k-points, bands at 29 k-points) on 16 vCPUs (AMD EPYC), summing to 1.9 min.", "r²SCAN single point with band energies (4 atoms, 196 k-points, bands at 1 k-point): 5 s on 4 vCPUs (AMD EPYC).", "HSE06 single point with band energies (4 atoms, 196 k-points, bands at 2 k-points): 8 s on 16 vCPUs (AMD EPYC).", "HSE06 single point, 3 runs (cell with vacuum): from 19 s (24 atoms, 12 k-points) to 50 s (48 atoms, 6 k-points) on 16 vCPUs (AMD EPYC), summing to 89 s.", "Together these used 2.6 vCPU-hours.", "These runs were for 3 cuts of its faces together."]}}